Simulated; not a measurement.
{"formula": "PmSmO2Cl2", "space_group": "P4mm", "property": "relaxed structure and formation energy", "method": {"name": "r²SCAN", "program": "our DFT code", "known_error": "On compounds of trivalent lanthanides with 4f in the core in our tests, it missed measured volumes by 1.5% and five formation enthalpies by 0.1 eV per atom on average. Its competing phases and elements may have used any of our builds. Put on one zero, their energies agreed within 0.13 meV per atom in nine of ten, but about one magnetic run in fifty ended in another state."}, "notes": ["A learned potential took the relaxation's first steps, and DFT finished it. No distortion of lower symmetry was looked for, except any that an order of spins or orbitals brings, so the crystal may be unstable against one.", "The hull is built from a list of measured and predicted phases of these elements, in the same method. Most of those were relaxed by a learned potential and then loosely by DFT, which in a few left the potential's cell as it was.", "The density takes Pm's mass number as 145.", "A label such as Cl1 counts that element's sites, in the structure's order.", "Our list of phases has no other structure of this formula, so none was compared.", "Pm and Sm are calculated as trivalent, with their 4f electrons held in the core, so those moments and levels are left out. Their PAW files are pslibrary's, regenerated with an added f projector that was set by agreement with VASP.", "Holding 4f in the core leaves false steps in formation energy from one lanthanide to the next. In our tests against measurement, and relative to La₂O₃, the sesquioxides in plain r²SCAN are bound too weakly by 0.4 eV for each Pr, 0.25 for Nd and 0.1 for Sm, and too strongly by up to 0.1 for Tb to Er and 0.2 for Tm. Gd's and Lu's, with 4f in the valence, are 0.15 and 0.2 too weak on that scale. The steps are smaller in alloys. The energy above the hull mostly cancels these steps. A frozen 4f shell overstates the lanthanides' contraction. In our r²SCAN tests against measured cells, insulators' volumes were typically 2% too large with Pr or Nd and 1 to 2% too small with Dy to Tm, against 0.5% too large with Y, La or Lu. Sm's empty 4f level may really lie below the conduction band, and narrow the gap.", "Promethium has no stable isotope, so this crystal is radioactive.", "The gap in r²SCAN is usually too narrow, unless a real 4f level lies inside it."], "values": {"formation_energy_eV_per_atom": -3.418, "energy_above_hull_meV_per_atom": 0, "band_gap_eV": 5.3, "gap_is_direct": true, "least_direct_gap_eV": 5.3, "density_g_per_cm3": 6.11, "volume_Å3_per_atom": 18.03, "magnetic_order_without_4f_moments": "none", "dimensions_of_bonding": 3, "is_polar": true, "nearest_neighbours_Å": {"Sm–O": 2.31, "Pm–O": 2.32, "Pm–Cl": 3.08, "Sm–Cl": 3.08}, "neighbours": {"Pm": "4 O at 2.32 Å and 5 Cl (1 at 3.08 and 4 at 3.13 Å) [1 more Cl at 3.68 Å]", "Sm": "4 O at 2.31 Å and 5 Cl (1 at 3.08 and 4 at 3.13 Å) [1 more Cl at 3.67 Å]", "O": "2 Sm at 2.31 Å and 2 Pm at 2.32 Å", "Cl1": "1 Pm at 3.08 Å and 4 Sm at 3.13 Å", "Cl2": "1 Sm at 3.08 Å and 4 Pm at 3.13 Å"}, "shortest_distances_of_other_pairs_Å": {"Pm–Sm": 3.66}, "lowest_mixture_of_other_formulas": [{"formula": "PmOCl", "space_group": "P4/nmm", "share_of_atoms": 0.5, "formation_energy_eV_per_atom": -3.41, "structure_is_by_analogy": true}, {"formula": "SmOCl", "space_group": "P4/nmm", "share_of_atoms": 0.5, "formation_energy_eV_per_atom": -3.427, "structure_is_from": "the Materials Project"}], "energy_above_that_mixture_meV_per_atom": 0}, "structure": {"cell": {"a": 4, "c": 6.759}, "sites": [["Pm", "1a", 0, 0, 0], ["Sm", "1b", 0.5, 0.5, 0.3448], ["O", "2c", 0.5, 0, 0.1745], ["Cl", "1a", 0, 0, 0.5442], ["Cl", "1b", 0.5, 0.5, 0.8011]], "relaxed_in": "r²SCAN", "before_relaxation": {"source": "a calculated one from the Open Quantum Materials Database", "space_group": "P4mm", "cell": {"a": 4.003, "c": 6.729}, "sites": [["Pm", "1a", 0, 0, 0], ["Sm", "1b", 0.5, 0.5, 0.3472], ["O", "2c", 0.5, 0, 0.1757], ["Cl", "1a", 0, 0, 0.5469], ["Cl", "1b", 0.5, 0.5, 0.8014]]}}, "notes_on_the_results": {"notes": ["Through its 4 O and 5 Cl, Pm shares faces with 4 Pm, edges with 8 Sm, and corners with 4 Pm. Through its 4 O and 5 Cl, Sm shares faces with 4 Sm, edges with 8 Pm, and corners with 4 Sm.", "The formation energy is relative to double hcp Pm, rhombohedral Sm, O₂ molecules and Cl₂ molecules.", "No moments survive from a start with parallel spins.", "The band gap is direct, at Γ."]}, "run_times": {"relaxation_and_ground_state": ["The learned potential PET-OMat, first guess at the structure, which DFT may not use (6 atoms): 10 s on 4 vCPUs (AMD EPYC).", "Our DFT code, r²SCAN single point, 2 runs (6 atoms): 9 s (96 k-points, spin-polarised) and 10 s (384 k-points) on 4 vCPUs (Intel Xeon).", "Our DFT code, r²SCAN relaxation (6 atoms, 96 k-points, 5 steps): 10 s on 4 vCPUs (Intel Xeon).", "Our DFT code, r²SCAN single point with band energies, 2 runs (6 atoms, 96 k-points): 6 s (bands at 3 k-points) and 9 s (bands at 78 k-points) on 4 vCPUs (Intel Xeon).", "Together these used 3.6 vCPU-minutes."]}}